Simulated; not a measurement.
{"material": "amorphous Hf₇₃Lu₁₆Al₁₁ oxynitride with 50% N", "nominal_atomic_percent": {"Al": 4.41, "Hf": 29.29, "Lu": 6.42, "N": 29.94, "O": 29.94}, "how_its_cells_were_made": "The learned potential PET-MAD-S 1.6 cooled 6 melts of about 98 atoms (starting temperature 4100 to 4400 K) at 91 to 98 K/ps, with its pressure corrected to DFT's, to 45% of their starting temperature, and then to 300 K in a few ps. VASP, in r²SCAN+rVV10 without spin, then relaxed each glass's atoms and volume at 0 K. Springs kept the hot anions from pairing. So fast a quench leaves more disorder than a real glass has, and the composition may really crystallise or unmix.", "cell": "Number 3 of 6. One cell's values scatter about the glass's.", "atoms_in_the_cell": {"Al": 4, "Hf": 28, "Lu": 7, "N": 29, "O": 29}, "structure": {"method": "A learned potential's quench, last relaxed in r²SCAN+rVV10 by our DFT code.", "cubic_cell_side_angstrom": 10.805, "positions_angstrom": {"Al": [[4.73, 10.45, 9.26], [4.75, 1.09, 1.19], [6.99, 1.91, 8.97], [5.32, 9.3, 1.65]], "Hf": [[8.36, 10.37, 2.52], [2.43, 7.94, 5.32], [8.01, 7.69, 5.17], [5.12, 6.1, 2.96], [5.43, 2.39, 6.61], [10.57, 1.32, 10.61], [7.78, 7.41, 1.62], [0.06, 7.88, 2.46], [5.35, 10.23, 4.5], [5.22, 8.09, 6.84], [10.5, 9.99, 5.16], [2.53, 2.89, 1.38], [2.6, 10.76, 6.83], [5.47, 2.94, 3.35], [2.04, 9.97, 10.51], [2.2, 10.65, 2.77], [2.2, 5.33, 3.45], [10.4, 2.36, 3.93], [0.08, 5.19, 6.2], [0.14, 8.58, 8.2], [8.55, 9.89, 10.44], [2.6, 2.42, 4.72], [7.87, 2.6, 1.19], [3.59, 2.27, 8.87], [8.09, 4.91, 3.45], [9.38, 2.13, 7.36], [10.6, 4.67, 1.48], [0.32, 4.13, 9.25]], "Lu": [[5.27, 4.34, 0.08], [2.12, 6.34, 10.69], [5.63, 7.64, 10.16], [7.86, 9.99, 7.41], [3.39, 4.92, 6.71], [7.6, 4.67, 6.59], [8.89, 6.36, 9.13]], "N": [[1.47, 0.94, 0.97], [9.37, 8.84, 1.36], [9.36, 6.18, 2.22], [2.93, 0.07, 8.83], [10.03, 3.28, 5.69], [9.21, 3.39, 2.63], [5.63, 9.03, 8.5], [1.26, 6.26, 1.91], [3.6, 1.6, 2.9], [3.87, 9.52, 5.8], [6.89, 9.17, 0.48], [7.02, 6.78, 3.56], [8.97, 0.77, 0.97], [1.12, 9.34, 6.6], [4.3, 10.24, 0.34], [1.26, 0.82, 4.52], [6.63, 9.17, 5.71], [1.12, 3.5, 2.91], [4.66, 3.82, 8.07], [3.67, 6.64, 4.25], [3.86, 4.48, 2.32], [6.37, 1.43, 2.07], [4.14, 2.44, 0.08], [8.38, 0.7, 9.04], [1.69, 4.09, 10.72], [3.13, 1.91, 6.65], [7.38, 2.62, 7.29], [6.56, 4.33, 2.1], [5.37, 1.17, 8.45]], "O": [[1.58, 9.04, 1.46], [8.9, 8.53, 8.93], [8.97, 5.81, 5.34], [5.77, 1.29, 4.91], [10.51, 5.83, 10.33], [6.82, 6.68, 6.89], [1.64, 8.15, 9.54], [9.33, 4.5, 8.03], [0.18, 2.17, 8.7], [4.38, 3.58, 5.08], [1.47, 4.74, 7.75], [4.04, 9.68, 2.97], [6.59, 9.49, 3.0], [4.18, 6.1, 10.24], [1.19, 9.03, 3.89], [3.41, 7.05, 6.94], [7.31, 6.4, 10.62], [9.32, 8.72, 6.44], [1.84, 4.27, 5.29], [5.21, 7.49, 1.55], [10.59, 6.73, 7.66], [6.99, 3.12, 10.26], [9.32, 8.73, 3.91], [0.9, 6.56, 4.88], [9.43, 0.55, 3.85], [9.81, 3.27, 0.04], [0.07, 10.25, 9.77], [6.85, 3.88, 4.77], [9.49, 0.41, 6.46]]}}, "density": {"method": "The volume that VASP's r²SCAN+rVV10 gave after the learned potential's quench.", "known_error": "It was 4% from the measured density (root mean square) in 45 oxide glasses and dense films.", "g_per_cm3": 9.48}, "thermal_conductivity": {"method": "Calculated by the harmonic theory of Allen and Feldman, in r²SCAN+rVV10 without spin, by our plane-wave PAW DFT code. That relaxed the cell's atoms again at its volume, to 0.003 eV/Å, and found its force constants by perturbation theory, at 500 eV and Γ. They were interpolated to 4×4×4 wavevectors, with the long-ranged forces of the Born charges. A mode's diffusivity sums its couplings to the others by the heat flux, and we gave that sum's delta function a Gaussian's standard deviation of 1.2 meV, which is four spacings of the lower half of the modes. The modes have Bose–Einstein statistics, and the structure is frozen at every temperature. Anharmonicity, the long free paths of sound waves, any electrons' heat and a film's interfaces are left out.", "known_error": "It usually reads low, and it failed its check on films. For about 55 bulk oxide glasses at room temperature, it gave a median 0.8 of the measured value, and 0.65 to 1.1 for eight in ten. About a quarter of those were measured as diffusivities, which we multiplied by our own heat capacities. For 19 oxide and nitride films the median was 0.8 too, but that range was 0.5 to 1.6, and it predicted the changes between one laboratory's films no better than assuming none. In–Zn and In–Ga–Zn oxides read 0.45 to 0.75, and no oxide of Hf or Zr could be checked. Other temperatures are nearly unchecked, and the cold values can be much lower still, as Si₃N₄'s was at 100 K.", "at_300_k_w_per_m_k": 0.772, "along_x_y_and_z_at_300_k_w_per_m_k": [0.748, 0.785, 0.784], "by_temperature_w_per_m_k": {"100 K": 0.386, "150 K": 0.522, "200 K": 0.631, "250 K": 0.713, "300 K": 0.772, "400 K": 0.848, "500 K": 0.891, "600 K": 0.917}}, "dielectric_response": {"method": "Perturbation theory in r²SCAN+rVV10 by our DFT code, on a shifted 2×2×2 mesh, with the ions' part from the harmonic modes at Γ. One soft mode can dominate that part in a cell.", "known_error": "These weren't themselves checked against measurements. In 356 oxide cells both constants were a median 2% above those of a method in VASP, whose static constant erred by about 25% against measured oxides. That one was 1.6 to 1.8 times too high for five of nine films with much La or Zr, and only 0.4 to 0.6 of the four highest measured constants, those of Nb₂O₅, SrTa₂O₆, LaLuO₃ and a bismuth borate.", "electronic_dielectric_constant": 5.7, "static_dielectric_constant": 23.7, "mean_born_charges_e": {"Al": 2.75, "Hf": 4.81, "Lu": 3.76, "N": -3.28, "O": -2.66}}, "run_times": ["r²SCAN+rVV10 relaxation, perturbation theory with a field and Allen–Feldman sums in our DFT code (97 atoms): 1,093 s on 16 vCPUs (AMD EPYC)."]}